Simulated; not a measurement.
{"formula": "SmOF", "space_group": "R-3m", "property": "point defect", "of": {"defect": "N on O's site"}, "method": {"name": "DD-RSH-CAM supercell at one k-point, with the atoms held where r²SCAN left them after a search in PBEsol, and corrected for its size", "program": "VASP 6.6.1, with our DFT code for the band gap and the permittivities, and pydefect 0.10.1 for the correction", "known_error": "Four deep acceptors' levels were 0.4 to 1.2 eV deeper than measured."}, "notes": ["Charges from +3 to −1 were calculated, in a supercell of 66 atoms whose images lie 10.3 Å apart. There, at one mean-value k-point, away from Γ, VASP relaxed 20 defect structures with PBEsol, and then, with r²SCAN, the best at each charge that the defect held. A relaxation stops, often at its first step in the second functional, once it is predicted to gain under 4 meV more in the first or 8 meV in the second, and that gain is counted. One that runs out of steps may have up to 50 meV left. The size correction (after Kumagai and Oba) uses a static permittivity of 11.7 to 12.7 by axis.", "VASP then ran DD-RSH-CAM on five of the defect's structures and on the perfect cell, with the atoms held. Those are the states that were stable in r²SCAN or might become so, and the hybrid hasn't tested any other charge. The valence-band top is the perfect cell's highest level, moved by r²SCAN's step from its k-point to the true top, and the gap of 8.0 eV is DD-RSH-CAM's by our DFT code. The 4f electrons of Sm are held in the core, so any band edge, level or trapping that they would bring is left out. DD-RSH-CAM's share of exact exchange falls from 100% at short range to 30% at long range, which is the inverse of the crystal's electronic permittivity, and is half way between at 0.3 Å.", "In our tests on nine oxides of Zn, Cd or main-group metals, DD-RSH-CAM's gap was always wider than the measured one, by 0.7 eV on average. So this gap may be too wide, and levels may lie nearer one edge or both than is given.", "The remaining notes are on the crystal's structure and ground state.", "Sm is calculated as trivalent, with its 4f electrons held in the core, so their moment and levels are left out. Its PAW file is pslibrary's, regenerated with an added f projector that was set by agreement with VASP.", "Sm's empty 4f level may really lie below the conduction band, and narrow the gap.", "The gap in r²SCAN is usually too narrow, unless a real 4f level lies inside it."], "caution": "Some of these results are doubtful; see the notes after them.", "values": {"host_band_gap_eV": 8.0, "stable_charges": [3, 2, 0, -1], "further_charges_may_be_stable": true, "transition_levels": [{"charges": "+3/+2", "above_valence_band_eV": 2.79, "below_conduction_band_eV": 5.21}, {"charges": "+2/0", "above_valence_band_eV": 3.42, "below_conduction_band_eV": 4.58}, {"charges": "0/-1", "above_valence_band_eV": 3.57, "below_conduction_band_eV": 4.42}]}, "structure": {"cell": {"a": 3.898, "c": 19.401}, "sites": [["Sm", "6c", 0, 0, 0.2419], ["O", "6c", 0, 0, 0.1215], ["F", "6c", 0, 0, 0.3697]], "relaxed_in": "r²SCAN", "starting_structure": "a calculated one from the Materials Project"}, "ground_state": {"method": "r²SCAN", "program": "our DFT code", "energy_above_hull_meV_per_atom": 0, "magnetic_order_without_4f_moments": "none"}, "notes_on_the_results": {"notes": ["As the Fermi level rises through the gap, the defect's charge goes from +3 to +2, then 0, then −1. (+3/+2) lies 2.79 eV above the valence-band top and 5.21 eV below the conduction-band bottom. (+2/0) lies 3.42 eV above the valence-band top and 4.58 eV below the conduction-band bottom. It takes more than one electron at once (negative U), and there the charge +1 lies 0.49 eV higher. (0/−1) lies 3.57 eV above the valence-band top and 4.42 eV below the conduction-band bottom.", "Counting from the valence-band top, the study from r²SCAN's energies, in HSE06's gap of 6.2 eV, has (+3/+2) at 1.32 eV; (+2/0) at 1.90 eV; (0/−1) at 2.32 eV. That puts (+3/+2) 4.92 eV, (+2/0) 4.34 eV and (0/−1) 3.92 eV below HSE06's conduction-band bottom.", "At a charge of −1, it has 4 Sm at 2.27 Å and 3 F at 2.87 Å, where O had 4 Sm at 2.33 Å and 3 F at 2.79 Å. At a charge of 0, with one unpaired electron and 80% of the atoms' spin on one N, it has 4 Sm at 2.37 Å, 1 O at 2.76 Å and 3 F at 2.77 to 2.84 Å, where O had 4 Sm at 2.33 Å, 3 F at 2.79 Å and 1 O at 2.85 Å. At a charge of +2, with one unpaired electron and 88% of the atoms' spin on one N and one O, it has 1 O at 1.40 Å, 2 Sm at 2.40 to 2.43 Å and 2 F at 2.83 Å, where O had 4 Sm at 2.33 Å and 3 F at 2.79 Å (of which 2 Sm are now 2.61 to 2.66 Å away and 1 F is now 3.00 Å away), and lies 0.4 Å off the site, and one O atom has moved 1.0 Å towards the defect's site. At a charge of +3, with two unpaired electrons and 91% of the atoms' spin on one N and one O, it has 1 O at 1.29 Å and 3 F at 2.72 to 2.84 Å, where O had 4 Sm at 2.33 Å and 3 F at 2.79 Å (of which 4 Sm are now 2.61 to 2.65 Å away), and lies 0.3 Å off the site, and one O atom has moved 1.3 Å towards the defect's site.", "At a charge of +3, DD-RSH-CAM leaves a force of 2.0 eV/Å, net of any in the perfect cell, on an atom, so that state might gain up to some tenths of an eV by relaxing.", "No charge more positive than +3 was calculated, though it may reach one, so a level may be missing. Each charge's spin was chosen at a k-point that splits degenerate levels, and in PBEsol unless another came close there, so a higher one may be the true one. Only the nearest neighbours are listed, so longer bonds may be left out."]}, "run_times": {"this_property": ["Our DFT code, r²SCAN DFPT permittivity and Born charges with their ground state (6 atoms, 108 k-points): 32 s on 4 vCPUs (AMD EPYC).", "Our DFT code, RPA@r²SCAN dielectric matrix at one q-point with its ground state (6 atoms, 4 k-points, 764 empty bands, 150 eV screening cutoff): 8 s on 4 vCPUs (Intel Xeon).", "Our DFT code, DD-RSH-CAM single point (6 atoms, 64 k-points): 12 s on 16 vCPUs (Intel Xeon).", "Our DFT code, DD-RSH-CAM's screened stand-in single point with band energies (6 atoms, 64 k-points, bands at 2 k-points): 35 s on 16 vCPUs (Intel Xeon).", "Our DFT code, r²SCAN single point (6 atoms, 108 k-points): 3 s on 4 vCPUs (Intel Xeon 6975P-C).", "Our DFT code, HSE06 single point with band energies (6 atoms, 64 k-points, bands at 2 k-points): 18 s on 16 vCPUs (Intel Xeon).", "Our DFT code, r²SCAN single point with band energies (6 atoms, 256 k-points, bands at 4 k-points): 9 s on 4 vCPUs (Intel Xeon Platinum 8259CL).", "Our DFT code, r²SCAN DFPT Γ-point phonons, permittivity and Born charges with their ground state (6 atoms, 108 k-points): 70 s on 4 vCPUs (AMD EPYC).", "pydefect, finite-size charge corrections, 26 runs: 1 to 3 s each on 4 vCPUs (AMD EPYC), summing to 53 s.", "Its runs, timed or not, include those on the perfect crystal, and the semilocal search for the defect's structures."]}}